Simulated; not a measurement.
{"series": "XPS lines: F at the O vacancy of amorphous HfO₂ in a stack of amorphous HfO₂ on amorphous In₂O₃, by its depth at interface 1, amorphous In₂O₃ under amorphous HfO₂", "what_changes": "its depth, and with it the local bonds and strain, which differ from site to site. The atom with the hole differs too, as each member says", "about": "These values are gathered from the members' own records, and the series may have further members that aren't given here. A pair of members is compared in the methods that have both. The methods disagree on it if two put it in opposite orders, each by more than any stated margin, and it's otherwise too close to tell if one is within that margin. Signs are counted likewise. A percentage is null where the mean size is within the margin. Agreement between methods doesn't show that they're right.", "quantities": [{"quantity": "the added atom's F 1s binding energy from the valence edge of amorphous In₂O₃, in eV, with the defect in charge +1", "methods_and_checks": ["XPS binding energies by ΔSCF in VASP 6.6.1, with plane waves to 420 eV and PAW potentials, in the screened hybrid HSE06, the meta-GGA r²SCAN and the GGA PBEsol, each self-consistent. A binding energy is the total energy with one core electron taken from one atom, less the ground state's, with the atoms held. The valence electrons relax about the hole. The hole is spherical and has no spin, and the other core electrons are frozen, so there are no multiplets, spin–orbit splittings, satellites or widths. The structures were relaxed beforehand in our DFT code's HSE06. The runs have the one k-point (¼, ¼, ¼). The electron leaves the cell, and the hole's periodic images are removed by this study's own solution of Komsa and Pasquarello's model, with the layers' calculated optical permittivities. That leaves a lone hole at its nearest interface, with the thick layer on each side going on for ever, and with any layer of under 8.5 Å between them as it is. No layer has free carriers. The defect has the lowest form that a search found near its site, from starts that were built by rule or proposed by learned potentials. It's named as it was built, and its bonds show what it became. Only a few of the added and near atoms have a hole. Most near ones were picked for a bond to an added atom or for the largest change of their potential in our DFT code, so they aren't typical. Each charge has the spin that a search for lower electronic states found in our DFT code, and keeps it with the hole. Of the charges that stayed at the defect, those given are up to three that HSE06 has lowest as the Fermi level crosses the upper half of the gap of amorphous In₂O₃, with the one at its top, and the neutral one of a bare O vacancy. None under −4 was tried, and those over +4 only for some impurities and added protons. The defect's own images are removed by that model too, with static permittivities, and its cell is lined up with the clean stack at the far atoms. Each binding energy is calculated as a difference from the same line in a gas, and put on an absolute scale by the measured F 1s at 694.23 eV in HF (as given in Huang, J. Chem. Theory Comput., 20, 7990, 2024). A shift uses no measured value. The valence edge of amorphous In₂O₃ is its bulk's, at the layer's middle in the clean stack, in each functional's own bands, and a crystal's includes spin–orbit coupling. Its distance from this cell's last filled level is our DFT code's, with r²SCAN's for PBEsol. A measurement from the Fermi level is higher by that level's height over the edge. Against measurements, this study's HSE06 values (r²SCAN's at metals) were off on average by 0.32 eV (28.4%) in 55 shifts of atoms at interfaces or defects (with the right sign in 50 of the 51 of 0.3 eV or more), 0.33 eV (12.1%) in 16 shifts between layers (with the right sign in 16 of the 16 of 0.3 eV or more) and 0.42 eV (42% of a typical shift of 1 eV) in 38 lines counted from another element's or from a metal's Fermi level. Our marks are 25% with nine right signs in ten for each of the first two groups, and 0.5 eV for the third. By those, the first misses. Without GeO₂'s values, whose miss led us to change Ge's PAW file, the first group was 0.29 eV (26.6%) off, and the first misses. 49 more measured values have no calculated one. A measured peak's assignment to a bonding is itself often inferred, and some were measured on another shell, as Ga's and Ge's 3d. As a test of the frozen core, HSE06's shifts between gas molecules were set against all-electron ΔSCF in PySCF: F 1s was, on average over 9 shifts, 0.05 eV (3%) off, mostly too large. Each value is one atom's, in one small model, and atoms of one bonding differ by a few tenths of an eV in a glass. The core is frozen but for the hole."], "members": [{"member": "a vacancy of O, with F (built at O224), 2.3 Å into the amorphous HfO₂ from interface 1: F251, added, with bonds to two Hf and one In", "HSE06": 682.65, "r²SCAN": 683.45, "PBEsol": 683.6}, {"member": "a vacancy of O, with F (built at O219), 5.5 Å into the amorphous HfO₂ from interface 1: F251, added, with bonds to two Hf", "HSE06": 683.3, "r²SCAN": 684.08, "PBEsol": 684.22}], "agreement": {"margin": 0.1, "all methods": {"on_each_member's_sign": {"agree": 2, "disagree": 0}, "on_each_pair's_order": {"agree": 1, "disagree": 0}}, "r²SCAN against HSE06": {"on_each_member's_sign": {"agree": 2, "disagree": 0}, "on_each_pair's_order": {"agree": 1, "disagree": 0}, "mean_difference": 0.79, "mean_absolute_difference_as_percent_of_the_mean_size": 0.1, "mean_absolute_difference_in_changes_between_members_as_percent_of_their_mean_size": 3.1}, "PBEsol against HSE06": {"on_each_member's_sign": {"agree": 2, "disagree": 0}, "on_each_pair's_order": {"agree": 1, "disagree": 0}, "mean_difference": 0.935, "mean_absolute_difference_as_percent_of_the_mean_size": 0.1, "mean_absolute_difference_in_changes_between_members_as_percent_of_their_mean_size": 4.6}}}, {"quantity": "the change that the defect makes in an atom's Hf 4f binding energy, in eV, with the defect in charge +1", "methods_and_checks": ["XPS binding energies by ΔSCF in VASP 6.6.1, with plane waves to 420 eV and PAW potentials, in the screened hybrid HSE06, the meta-GGA r²SCAN and the GGA PBEsol, each self-consistent. A binding energy is the total energy with one core electron taken from one atom, less the ground state's, with the atoms held. The valence electrons relax about the hole. The hole is spherical and has no spin, and the other core electrons are frozen, so there are no multiplets, spin–orbit splittings, satellites or widths. The structures were relaxed beforehand in our DFT code's HSE06. The runs have the one k-point (¼, ¼, ¼). The electron leaves the cell, and the hole's periodic images are removed by this study's own solution of Komsa and Pasquarello's model, with the layers' calculated optical permittivities. That leaves a lone hole at its nearest interface, with the thick layer on each side going on for ever, and with any layer of under 8.5 Å between them as it is. No layer has free carriers. The defect has the lowest form that a search found near its site, from starts that were built by rule or proposed by learned potentials. It's named as it was built, and its bonds show what it became. Only a few of the added and near atoms have a hole. Most near ones were picked for a bond to an added atom or for the largest change of their potential in our DFT code, so they aren't typical. Each charge has the spin that a search for lower electronic states found in our DFT code, and keeps it with the hole. Of the charges that stayed at the defect, those given are up to three that HSE06 has lowest as the Fermi level crosses the upper half of the gap of amorphous In₂O₃, with the one at its top, and the neutral one of a bare O vacancy. None under −4 was tried, and those over +4 only for some impurities and added protons. The defect's own images are removed by that model too, with static permittivities, and its cell is lined up with the clean stack at the far atoms. Each binding energy is calculated as a difference from the same line in a gas. A shift uses no measured value. The valence edge of amorphous In₂O₃ is its bulk's, at the layer's middle in the clean stack, in each functional's own bands, and a crystal's includes spin–orbit coupling. Its distance from this cell's last filled level is our DFT code's, with r²SCAN's for PBEsol. A measurement from the Fermi level is higher by that level's height over the edge. Against measurements, this study's HSE06 values (r²SCAN's at metals) were off on average by 0.32 eV (28.4%) in 55 shifts of atoms at interfaces or defects (with the right sign in 50 of the 51 of 0.3 eV or more), 0.33 eV (12.1%) in 16 shifts between layers (with the right sign in 16 of the 16 of 0.3 eV or more) and 0.42 eV (42% of a typical shift of 1 eV) in 38 lines counted from another element's or from a metal's Fermi level. Our marks are 25% with nine right signs in ten for each of the first two groups, and 0.5 eV for the third. By those, the first misses. Without GeO₂'s values, whose miss led us to change Ge's PAW file, the first group was 0.29 eV (26.6%) off, and the first misses. 49 more measured values have no calculated one. A measured peak's assignment to a bonding is itself often inferred, and some were measured on another shell, as Ga's and Ge's 3d. As a test of the frozen core, HSE06's shifts between gas molecules were set against all-electron ΔSCF in PySCF: Hf 4f was, on average over 3 shifts, 0.29 eV (21%) too large. Each value is one atom's, in one small model, and atoms of one bonding differ by a few tenths of an eV in a glass. The core is frozen but for the hole."], "members": [{"member": "a vacancy of O, with F (built at O224), 2.3 Å into the amorphous HfO₂ from interface 1: Hf149, bonded to the added F, with bonds to five O and one F", "HSE06": 0.35, "r²SCAN": 0.32, "PBEsol": 0.3}, {"member": "a vacancy of O, with F (built at O219), 5.5 Å into the amorphous HfO₂ from interface 1: Hf155, bonded to the added F, with bonds to six O and one F", "HSE06": 0.62, "r²SCAN": 0.57, "PBEsol": 0.53}, {"member": "a vacancy of O, with F (built at O219), 5.5 Å into the amorphous HfO₂ from interface 1: Hf164, bonded to the added F, with bonds to five O and one F", "HSE06": 0.79, "r²SCAN": 0.74, "PBEsol": 0.67}], "agreement": {"margin": 0.1, "all methods": {"on_each_member's_sign": {"agree": 3, "disagree": 0}, "on_each_pair's_order": {"agree": 3, "disagree": 0}}, "r²SCAN against HSE06": {"on_each_member's_sign": {"agree": 3, "disagree": 0}, "on_each_pair's_order": {"agree": 3, "disagree": 0}, "mean_difference": -0.0433, "mean_absolute_difference_as_percent_of_the_mean_size": 7.4, "mean_absolute_difference_in_changes_between_members_as_percent_of_their_mean_size": 4.5}, "PBEsol against HSE06": {"on_each_member's_sign": {"agree": 3, "disagree": 0}, "on_each_pair's_order": {"agree": 3, "disagree": 0}, "mean_difference": -0.0867, "mean_absolute_difference_as_percent_of_the_mean_size": 14.8, "mean_absolute_difference_in_changes_between_members_as_percent_of_their_mean_size": 15.9}}}, {"quantity": "the change that the defect makes in an atom's O 1s binding energy, in eV, with the defect in charge +1", "methods_and_checks": ["XPS binding energies by ΔSCF in VASP 6.6.1, with plane waves to 420 eV and PAW potentials, in the screened hybrid HSE06, the meta-GGA r²SCAN and the GGA PBEsol, each self-consistent. A binding energy is the total energy with one core electron taken from one atom, less the ground state's, with the atoms held. The valence electrons relax about the hole. The hole is spherical and has no spin, and the other core electrons are frozen, so there are no multiplets, spin–orbit splittings, satellites or widths. The structures were relaxed beforehand in our DFT code's HSE06. The runs have the one k-point (¼, ¼, ¼). The electron leaves the cell, and the hole's periodic images are removed by this study's own solution of Komsa and Pasquarello's model, with the layers' calculated optical permittivities. That leaves a lone hole at its nearest interface, with the thick layer on each side going on for ever, and with any layer of under 8.5 Å between them as it is. No layer has free carriers. The defect has the lowest form that a search found near its site, from starts that were built by rule or proposed by learned potentials. It's named as it was built, and its bonds show what it became. Only a few of the added and near atoms have a hole. Most near ones were picked for a bond to an added atom or for the largest change of their potential in our DFT code, so they aren't typical. Each charge has the spin that a search for lower electronic states found in our DFT code, and keeps it with the hole. Of the charges that stayed at the defect, those given are up to three that HSE06 has lowest as the Fermi level crosses the upper half of the gap of amorphous In₂O₃, with the one at its top, and the neutral one of a bare O vacancy. None under −4 was tried, and those over +4 only for some impurities and added protons. The defect's own images are removed by that model too, with static permittivities, and its cell is lined up with the clean stack at the far atoms. Each binding energy is calculated as a difference from the same line in a gas, and put on an absolute scale by the measured O 1s at 539.9 eV in H₂O (as given in Huang, J. Chem. Theory Comput., 20, 7990, 2024). A shift uses no measured value. The valence edge of amorphous In₂O₃ is its bulk's, at the layer's middle in the clean stack, in each functional's own bands, and a crystal's includes spin–orbit coupling. Its distance from this cell's last filled level is our DFT code's, with r²SCAN's for PBEsol. A measurement from the Fermi level is higher by that level's height over the edge. Against measurements, this study's HSE06 values (r²SCAN's at metals) were off on average by 0.32 eV (28.4%) in 55 shifts of atoms at interfaces or defects (with the right sign in 50 of the 51 of 0.3 eV or more), 0.33 eV (12.1%) in 16 shifts between layers (with the right sign in 16 of the 16 of 0.3 eV or more) and 0.42 eV (42% of a typical shift of 1 eV) in 38 lines counted from another element's or from a metal's Fermi level. Our marks are 25% with nine right signs in ten for each of the first two groups, and 0.5 eV for the third. By those, the first misses. Without GeO₂'s values, whose miss led us to change Ge's PAW file, the first group was 0.29 eV (26.6%) off, and the first misses. 49 more measured values have no calculated one. A measured peak's assignment to a bonding is itself often inferred, and some were measured on another shell, as Ga's and Ge's 3d. Of the shifts in the first two groups, O's 12 were 0.50 eV (32.1%) off. As a test of the frozen core, HSE06's shifts between gas molecules were set against all-electron ΔSCF in PySCF: O 1s was, on average over 15 shifts, 0.02 eV (1%) off. Each value is one atom's, in one small model, and atoms of one bonding differ by a few tenths of an eV in a glass. The core is frozen but for the hole."], "members": [{"member": "a vacancy of O, with F (built at O224), 2.3 Å into the amorphous HfO₂ from interface 1: O191, 2.6 Å from the defect's centre, with bonds to two In and one Hf", "HSE06": 0.59, "r²SCAN": 0.56, "PBEsol": 0.52}, {"member": "a vacancy of O, with F (built at O219), 5.5 Å into the amorphous HfO₂ from interface 1: O124, 3.0 Å from the defect's centre, with bonds to four Hf", "HSE06": 0.23, "r²SCAN": 0.22, "PBEsol": 0.2}], "agreement": {"margin": 0.1, "all methods": {"on_each_member's_sign": {"agree": 2, "disagree": 0}, "on_each_pair's_order": {"agree": 1, "disagree": 0}}, "r²SCAN against HSE06": {"on_each_member's_sign": {"agree": 2, "disagree": 0}, "on_each_pair's_order": {"agree": 1, "disagree": 0}, "mean_difference": -0.02, "mean_absolute_difference_as_percent_of_the_mean_size": 4.9, "mean_absolute_difference_in_changes_between_members_as_percent_of_their_mean_size": 5.6}, "PBEsol against HSE06": {"on_each_member's_sign": {"agree": 2, "disagree": 0}, "on_each_pair's_order": {"agree": 1, "disagree": 0}, "mean_difference": -0.05, "mean_absolute_difference_as_percent_of_the_mean_size": 12.2, "mean_absolute_difference_in_changes_between_members_as_percent_of_their_mean_size": 11.1}}}]}